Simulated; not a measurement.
{"formula": "SrBiO2Br", "space_group": "Cmcm", "property": "point defect", "of": {"defect": "interstitial H"}, "method": {"name": "r²SCAN supercell at one k-point, searched from several starting structures in PBEsol, corrected for its size, and set against HSE06's band edges", "program": "VASP 6.6.1, with our DFT code for the band edges and the permittivity, and pydefect 0.10.1 for the correction", "known_error": "Hydrogen's levels were 0.07 eV from measured ones on average in eight semiconductors, though in wide gaps it came out deep where a shallow state is also seen; formation energies were 0.5 eV off for Schottky and Frenkel pairs, nearly all in halides, and a like calculation of neutral oxygen vacancies was 0.8 eV off."}, "notes": ["Charges from +1 to −1 were calculated, in a supercell of 60 atoms whose images lie 11.3 Å apart. There, at one mean-value k-point, away from Γ, VASP relaxed twelve defect structures with PBEsol, and then, with r²SCAN, the best at each charge that the defect held. A relaxation stops, often at its first step in the second functional, once it is predicted to gain under 4 meV more in the first or 8 meV in the second, and that gain is counted. One that runs out of steps may have up to 50 meV left. The size correction (after Kumagai and Oba) uses a static permittivity of 9.1 to 16.6 by axis.", "Only its likeliest places were calculated, so a lower one may have been missed. Only the nearest neighbours are listed, so longer bonds may be left out. In such a compound of Bi, HSE06's gap may be too wide as well as too narrow, and the levels' depths err with it. The edges' error also passes into the formation energies of charged states, and of those with a shallow or localised carrier.", "The remaining notes are on the crystal's structure and ground state.", "With spin–orbit coupling a gap in r²SCAN is usually too narrow, so it needn't be nearer the real one than the gap without."], "structure": {"cell": {"a": 5.8, "b": 12.925, "c": 5.674}, "sites": [["Sr", "4c", 0, 0.1029, 0.25], ["Bi", "4c", 0, 0.4217, 0.25], ["O", "8e", 0.268, 0, 0], ["Br", "4c", 0, 0.7555, 0.25]], "relaxed_in": "r²SCAN", "starting_structure": "a measured one from the Crystallography Open Database"}, "values": {"host_band_gap_eV": 4.25, "stable_charges": [1, -1], "transition_levels": [{"charges": "+1/-1", "above_valence_band_eV": 3.11, "below_conduction_band_eV": 1.14}], "formation_energy_with_fermi_level_at_valence_band_top_eV": {"+1": -0.95, "0": 2.31, "-1": 5.27}, "formation_energy_with_fermi_level_in_mid_gap_eV": 1.17, "growth_for_these_energies": {"favours_the_defect": "most", "chemical_potentials_from_elements_at_0_K_eV": {"H": -0.71}, "in_equilibrium_with": ["H₂ gas at 1000 K and 1 bar"]}, "capture_of_a_carrier": {"charge_before": -1, "captures": "hole", "zero_phonon_line_eV": 2.96, "relaxation_energy_eV": 1.58, "mean_phonon_energy_meV": null, "huang_rhys_factor": null, "classical_barrier_to_nonradiative_capture_eV": null, "emission_peak_if_radiative_eV": 1.38, "emission_width_at_300_K_eV": 0.73}}, "ground_state": {"method": "r²SCAN", "program": "our DFT code", "energy_above_hull_meV_per_atom": 0, "magnetic_order": "none"}, "notes_on_the_results": {"notes": ["Aligned by the mean electrostatic potential, HSE06's valence-band top lies 0.45 eV below r²SCAN's, and its conduction-band bottom 0.17 eV above r²SCAN's, whose gap is 3.63 eV with the supercell's settings. These values leave out spin–orbit coupling, which narrows the ground state's gap by 0.23 eV. Unless it is said below, a deep level stays put while those edges move, so its depth changes by that edge's shift.", "The level (+1/−1) takes more than one electron at once (negative U), and there the charge 0 lies 0.15 eV higher.", "At a charge of +1, it has 1 O at 0.98 Å. At a charge of −1, it has 1 Bi at 2.08 Å and 1 Sr at 2.32 Å.", "At a charge of −1 the defect can capture a hole from the valence-band top, which frees 2.96 eV. The atoms then rearrange, by 8.8 amu^½ Å in mass-weighted distance, and give 1.58 eV to phonons, so the emission peaks at 1.38 eV. Of that relaxation, 0.30 eV is the correction for the cell's size, mostly for the ions' polarisation beyond it. The motion and its forces are only those within the cell. An atom moves by 1.5 Å or more, so that distance is too long if a like site lies nearer. By the forces that set off that motion, the phonons' mean energy is 37 meV, and so the Huang–Rhys factor is 42. That makes the band 0.57 eV wide at half its height in the cold, and 0.73 eV at 300 K. The two states' parabolas cross 0.30 eV up, which is the classical barrier to capture without light. Any error in HSE06's gap passes into these energies. This capture is at the level (0/−1), 2.96 eV above the valence-band top and 1.29 eV below the conduction-band bottom. That isn't among the levels above, since the state at a charge of 0 misses being stable by 0.15 eV where it comes nearest. In that state, with one unpaired electron and 69% of the atoms' spin on one Bi, it has 1 O at 0.98 Å, and one O atom has moved 0.9 Å towards it. One pair of parabolas doesn't describe so long a move, so the phonons' energy, the Huang–Rhys factor and the barrier can't be trusted. The hole is taken from its band's edge, though by this method it first traps itself in this crystal, by perhaps 0.29 eV, which would lower the zero-phonon line by as much. In our tests in GaN, this method's emission peaks were 0.15 to 0.9 eV too low.", "H₂ is taken as no richer than at 1000 K and 1 bar, and all else is at 0 K. Steam and hydrogen's other gaseous compounds are counted only as solids at 0 K, so in a crystal that hydrogen reduces easily the true formation energy is higher. With the Fermi level less than 0.95 eV above the valence-band top its energy is below zero, so it would form until it had pushed the Fermi level back.", "The remaining notes are on the crystal's structure and ground state.", "Without spin–orbit coupling, a wide gap in r²SCAN of an oxide of Bi is typically within about 10% of the measured edge of absorption."]}, "run_times": {"this_property": ["Our DFT code, r²SCAN single point (10 atoms, 48 k-points): 7 s on 4 vCPUs (AMD EPYC).", "Our DFT code, HSE06 single point with band energies (10 atoms, 36 k-points, bands at 2 k-points): 43 s on 16 vCPUs (Intel Xeon).", "Our DFT code, r²SCAN single point with band energies (10 atoms, 90 k-points, bands at 4 k-points): 9 s on 4 vCPUs (Intel Xeon).", "Our DFT code, r²SCAN DFPT Γ-point phonons, permittivity and Born charges with their ground state (10 atoms, 48 k-points, further k-points of its own for the field's response): 22 s on 16 vCPUs (AMD EPYC).", "pydefect, finite-size charge corrections, 13 runs: 1 to 3 s each on 4 vCPUs, summing to 29 s.", "Its runs, timed or not, include those on the perfect crystal, and any on an element, but not those behind its hull of competing phases."]}}